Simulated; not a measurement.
{"formula": "MgAu5Ge", "space_group": "P4/mmm", "property": "plasma frequency and Fermi velocity", "method": {"name": "r²SCAN", "program": "The DFT code and BoltzTraP2 26.3.1", "known_error": "In our tests on 28 metals, its plasma frequencies missed the measured ones by 13% in the median and were mostly too high, most of all in the magnets Fe and FeSn, at 1.7 and 2.6 times the measured."}, "notes": ["BoltzTraP2 interpolated the bands from 999 irreducible k-points. The sums over the Fermi surface are at 300 K, without spin–orbit coupling. The plasma frequency is Drude's, unscreened. All electrons are taken to have one mean free path λ, which isn't calculated. Correlations that make electrons heavier are left out."], "structure": {"cell": {"a": 4.224, "c": 7.177}, "sites": [["Mg", "1a", 0, 0, 0], ["Au", "1c", 0.5, 0.5, 0], ["Au", "4i", 0, 0.5, 0.2768], ["Ge", "1b", 0, 0, 0.5]], "relaxed_in": "r²SCAN", "starting_structure": "a calculated one from the Alexandria database"}, "values": {"plasma_frequency_eV": 6.97, "rms_fermi_velocity_1e5_m_per_s": 10.1, "resistivity_times_mean_free_path_1e-16_ohm_m2": 10.6, "lowest_plasma_frequency_eV": 6.62, "highest_plasma_frequency_eV": 7.14, "resistivity_times_mean_free_path_along_best_axis_1e-16_ohm_m2": 10.2, "resistivity_times_mean_free_path_along_worst_axis_1e-16_ohm_m2": 11.6}, "ground_state": {"method": "r²SCAN", "program": "dft", "energy_above_hull_meV_per_atom": 101, "magnetic_order": "none"}, "notes_on_the_results": {"notes": ["The plasma frequency is 7.14 eV in the ab plane and 6.62 along c, with a root mean square of 6.97. On their own k-mesh, these sums have 0.33 states per eV and atom at the Fermi level.", "The resistivity times λ is 10.2 × 10⁻¹⁶ Ω m² in the ab plane and 11.6 along c, with a harmonic mean of 10.6."]}, "run_times": {"this_property": ["r²SCAN single point with band energies, 2 runs (7 atoms, 384 k-points): 23 s (bands at 72 k-points) and 23 s (bands at 160 k-points) on 4 vCPUs (Intel Xeon).", "r²SCAN single point with band energies, 5 runs (7 atoms, 384 k-points): from 9 s (bands at 390 k-points) to 27 s (bands at 320 k-points) on 16 vCPUs (Intel Xeon), summing to 98 s.", "BoltzTraP2, band interpolation and Boltzmann transport, 4 runs (7 atoms, 5 bands): from 12 s (390 irreducible k-points) to 18 s (999 irreducible k-points) on 4 vCPUs (AMD EPYC), summing to 60 s.", "Together these used 33 vCPU-minutes."]}}